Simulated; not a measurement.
{"formula": "Sr2CrNbO6", "space_group": "Fm-3m", "property": "surface energy and band edges", "of": {"face": "(1 1 0)", "termination": "half a plane of O, with Sr2CrNbO2 at 1.39 Å beneath it as cut"}, "method": {"name": "r²SCAN+U (U = 1 eV on Cr) on a slab, with HSE06 for the band edges that are marked so", "program": "dft", "known_error": "Magnets with a gap are untested, and on ten faces of other crystals ionisation energies were on average 0.8 eV too low in r²SCAN and 0.4 eV off in HSE06, and up to 1.7 and 1.1 too low. No slab in those tests had a U."}, "notes": ["The slab was started in the crystal's magnetic order, and no other was tried at the face.", "The band edges are the crystal's own, and leave out the face's states in the gap.", "The moments are sizes, for each element's outermost atoms, however deep those lie. Each is within a sphere whose radius is about 0.4 of its atom's shortest bond, so a change in that bond at the face changes the value by that alone.", "The cut leaves half of one plane on each side, and a face that ends in a whole plane can have very different values.", "The cut breaks 27.3 Sr–O (2.79 Å), 4.5 Cr–O (1.97 Å) and 4.5 Nb–O (1.98 Å) bonds per nm², for the two new faces together.", "With a U, the d or f electrons at a face may have several states, and no other was sought.", "The slab is bare and stoichiometric. A learned potential (PET-OMat) chose its cut and starting positions, from which r²SCAN+U relaxed it, with its middle held. A reconstruction may have been missed.", "The remaining notes are on the crystal's structure and ground state.", "In our tests on oxides, the gap in r²SCAN with a U missed measured ones by 0.5 eV on average, and was about as often too wide as too narrow.", "r²SCAN+U can choose the wrong magnetic order, or give one to a crystal that really has none."], "structure": {"cell": {"a": 7.889}, "sites": [["Sr", "8c", 0.25, 0.25, 0.25], ["Cr", "4a", 0, 0, 0], ["Nb", "4b", 0.5, 0.5, 0.5], ["O", "24e", 0.2496, 0, 0]], "relaxed_in": "r²SCAN+U (U = 1 eV on Cr)", "starting_structure": "a calculated one from the Materials Project", "slab": {"atoms": 60, "thickness_A": 16.7, "surface_cell": {"a": 5.58, "b": 7.89, "gamma": 90.0}}}, "values": {"surface_energy_J_per_m2": 1.56, "ionisation_energy_eV": 5.7, "electron_affinity_eV": 3.59, "ionisation_energy_hse06_eV": 6.61, "electron_affinity_hse06_eV": 3.34, "gap_at_face_eV": 1.6, "filled_surface_states_above_valence_top_eV": 0.51, "tensile_surface_stress_averaged_over_directions_N_per_m": 0.7, "outer_atoms_move_out_from_slab_middle_A": {"O": -0.33}, "moment_within_spheres_of_topmost_atoms_μB": {"Cr": 2.18}, "their_moment_within_spheres_in_the_crystal_μB": {"Cr": 2.35}}, "ground_state": {"method": "r²SCAN+U", "program": "dft", "energy_above_hull_meV_per_atom": 0, "magnetic_order": "antiferromagnetic"}, "run_times": {"this_property": ["The learned potential PET-OMat, first guess at the structure, which DFT may not use (20 atoms): 7 s on 4 vCPUs (AMD EPYC).", "The learned potential PET-OMat, screening and relaxations of candidate slabs, 4 runs: from 53 s (at most 96 atoms, 1 face) to 4.0 min (at most 200 atoms, 2 faces) on 16 vCPUs, summing to 10 min.", "r²SCAN+U single point, 9 runs (spin-polarised, cell with vacuum): from 35 s (40 atoms, 6 k-points) to 4.2 min (100 atoms, 12 k-points) on 16 vCPUs, summing to 12 min.", "r²SCAN+U single point, 4 runs (spin-polarised): from 26 s (20 atoms, 60 k-points) to 42 s (40 atoms, 9 k-points, cell with vacuum) on 4 vCPUs (Intel Xeon), summing to 2.2 min.", "r²SCAN+U relaxation in a fixed cell, 6 runs (spin-polarised, cell with vacuum): from 24 s (40 atoms, 9 k-points, 5 steps) to 3.8 min (100 atoms, 6 k-points, 7 steps) on 16 vCPUs, summing to 9.3 min.", "r²SCAN+U single point with band energies, 3 runs (spin-polarised, cell with vacuum): from 41 s (60 atoms, 16 k-points, bands at 17 k-points) to 8.6 min (100 atoms, 12 k-points, bands at 18 k-points) on 16 vCPUs, summing to 13 min.", "r²SCAN+U single point with band energies (20 atoms, 32 k-points, bands at 1 k-point, spin-polarised): 21 s on 4 vCPUs (Intel Xeon).", "HSE06 single point with band energies (20 atoms, 32 k-points, bands at 1 k-point, spin-polarised): 48 s on 16 vCPUs (AMD EPYC).", "HSE06 single point, 3 runs (spin-polarised, cell with vacuum): from 3.8 min (40 atoms, 6 k-points) to 6.8 min (60 atoms, 6 k-points) on 16 vCPUs (Intel Xeon), summing to 15 min.", "Together these used 16 vCPU-hours.", "These runs were for 3 cuts of its faces together."]}}